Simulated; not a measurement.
{"formula": "EuPtIn4", "space_group": "Cmcm", "property": "altermagnetism and spin splitting", "method": {"name": "r²SCAN", "program": "dft", "known_error": "Its classing of a given order agreed with a second analysis for all 137 antiferromagnets in our tests, so it is as sure as the calculated order and structure."}, "notes": ["The values leave out spin–orbit coupling.", "The remaining notes are on the crystal's structure and ground state.", "r²SCAN puts Eu's filled 4f levels too high, which narrows the gap of a compound of divalent Eu or closes it, and its volume can be 5% too small.", "r²SCAN can choose the wrong magnetic order in a metal."], "structure": {"cell": {"a": 4.554, "b": 17, "c": 7.415}, "sites": [["Eu", "4c", 0, 0.3752, 0.25], ["Pt", "4c", 0, 0.7236, 0.25], ["In", "4a", 0, 0, 0], ["In", "4c", 0, 0.5661, 0.25], ["In", "8f", 0, 0.1835, 0.0475]], "relaxed_in": "r²SCAN", "starting_structure": "a calculated one from the Open Quantum Materials Database"}, "values": {"is_altermagnet": false, "largest_spin_moment_within_a_sphere_μB": 6.84}, "ground_state": {"method": "r²SCAN", "program": "dft", "energy_above_hull_meV_per_atom": 0, "magnetic_order": "antiferromagnetic"}, "notes_on_the_results": {"notes": ["In the calculated order, spins are opposed in all of the Eu–Eu pairs at 4.55 Å and in half at 5.63 Å. The real crystal's pattern can be another.", "It isn't an altermagnet, since a translation takes one spin's atoms to the other's, which makes the two spins' bands the same at every k-point. None of the orders that were searched is one.", "The remaining notes are on the crystal's structure and ground state.", "Spin–orbit coupling takes the ground state's density of states at the Fermi level from 0.39 to 0.47 per eV per atom."]}}